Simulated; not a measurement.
{"formula": "Tl5Mn3Cl12", "space_group": "P-62m", "property": "magnetic ordering temperature, exchange couplings and magnons", "method": {"name": "r²SCAN linear response, with a classical Monte Carlo", "program": "The DFT code and UppASD 6.0.2"}, "notes": ["These values belong to the calculated collinear order, which may well not be the real one, and another order would have others.", "The spins are turned slightly, with all the electrons free to relax, and the energy is mapped on E = −Σ J e·e over pairs of unit vectors, so a positive J favours parallel spins.", "The response leaves out the U with which the crystal was relaxed.", "The Curie–Weiss temperature is much rougher than an ordering temperature, and can have the wrong sign where couplings compete.", "A coupling's neighbours are the number of such pairs that an atom of its first site has, on average.", "An element's sites are numbered as they come in the structure.", "The values leave out spin–orbit coupling.", "The remaining notes are on the crystal's structure and ground state.", "r²SCAN+U+rVV10 can choose the wrong magnetic order, or give one to a crystal that really has none."], "caution": "Some of these results are doubtful; see the notes after them.", "values": {"curie_temperature_K": 62, "mean_field_temperature_K": 78, "curie_weiss_temperature_K": 78, "model_keeps_the_order": true, "magnon_bandwidth_meV": 13, "spin_wave_stiffness_meV_Å2": 58, "exchange_stiffness_pJ_per_m": 0.62, "mean_spins_with_what_they_induce_μB": {"Mn": 4.68}, "chief_couplings": [{"pair": "Mn–Mn", "distance_Å": 3.83, "neighbours": 2, "J_meV": 2.64}, {"pair": "Mn–Mn", "distance_Å": 7.26, "neighbours": 4, "J_meV": 1.18}, {"pair": "Mn–Mn", "distance_Å": 7.66, "neighbours": 2, "J_meV": 0.15}, {"pair": "Mn–Mn", "distance_Å": 8.21, "neighbours": 8, "J_meV": 1.27}]}, "structure": {"cell": {"a": 12.612, "c": 3.829}, "sites": [["Tl", "2c", "1/3", "2/3", 0], ["Tl", "3f", 0.2822, 0, 0], ["Mn", "3g", 0.6647, 0, 0.5], ["Cl", "3f", 0.5299, 0, 0], ["Cl", "3f", 0.802, 0, 0], ["Cl", "6k", 0.2292, 0.7822, 0.5]], "relaxed_in": "r²SCAN+U+rVV10 (U = 1.7 eV on Mn)", "starting_structure": "a calculated one from the Alexandria database"}, "ground_state": {"method": "r²SCAN+U+rVV10", "program": "dft", "energy_above_hull_meV_per_atom": 48, "magnetic_order": "ferromagnetic", "kind_of_order_is_decided_in_this_method": false}, "notes_on_the_results": {"notes": ["An oxide or a halide without a gap is often a false metal, whose couplings can be far from the real crystal's.", "In this calculation it is a metal. The moment on Cl1 (0.10 μB) counts as induced, and not as a spin. Induced moments are by Hirshfeld's partitioning.", "All of one atom's couplings add up to: Mn +20.3 meV. The model fades them out between 12 and 24 Å, and each sum is of the faded ones, though the chief couplings are given whole.", "In the model this order is stable against every small turn, so no spiral, canting or other order lies lower.", "The magnons are from linear spin-wave theory without anisotropy. The higher magnons would be broadened by the electrons' spin flips.", "The response is on a k-mesh of 208 points, with a smearing of 0.1 eV.", "A metal's distant couplings converge slowly. In our test on 142 metals of up to 16 atoms, by the force theorem, a k-mesh 1.5 times as fine, with the couplings faded out by 36 Å, changed the mean-field temperature by a median 1%. It changed those stiffnesses and magnon speeds that we would give as values by a median 3%, and one in ten by over 14%, and it reversed the order's stability against small turns in 9 of the metals.", "The remaining notes are on the crystal's structure and ground state.", "The magnetic order is undecided, since the lowest states are too close to rank with confidence.", "The crystal comes out as a metal with its U, which suits insulators: a U favours moments, and an order of charges or orbitals that would open a gap can be missed."]}, "run_times": {"this_property": ["r²SCAN single point (20 atoms, 63 k-points, spin-polarised, light settings): 71 s on 4 vCPUs (AMD EPYC).", "r²SCAN single point with exchange couplings (20 atoms, 208 k-points, spin-polarised): 8.3 min on 16 vCPUs (Intel Xeon).", "UppASD, classical Heisenberg Monte Carlo temperature scan with the model's ground state and spin waves (3 spins and 468 couplings per cell, supercells of some thousands of spins): 2.2 min on 2 vCPUs (AMD EPYC).", "Together these used 2.4 vCPU-hours."]}}